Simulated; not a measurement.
{"formula": "Cs3NpO4(OH)2·3H2O", "space_group": "C2/c", "property": "dielectric response", "method": {"name": "r²SCAN perturbation theory, at 0 K", "program": "dft", "known_error": "In our tests against measurements, in r²SCAN, electronic permittivities under 5, in transition metals' compounds, were typically 10% off (4 crystals), and static ones under 20 were 4% off (85, mostly measured at room temperature), but no tested crystal was molecular or hydrogen-bonded or had Pa or a heavier actinide."}, "notes": ["Harmonic stretches of bonds to H lie several per cent above the real ones.", "Any group that turns in the real crystal, and would add to the static permittivity, is held here in one orientation.", "The indices and the reflectance, at normal incidence, hold well below the gap and above the vibrations, and the polarisability is by Clausius and Mossotti's relation. A single permittivity is a mean over directions, and the single index and the reflectance follow from the mean electronic permittivity. The principal indices are listed lowest first, and the birefringence is their spread.", "Tensors have x along a and y in the plane of a and b, and a Born tensor is that of the atom at its site's listed position, with a row for each direction of the field. An element's sites are numbered in the structure's order.", "The listed frequencies are harmonic, at Γ and transverse, with each degenerate set given once. Stability away from Γ wasn't calculated.", "The values leave out spin–orbit coupling.", "The remaining notes are on the crystal's structure and ground state.", "Where empty 5f levels set the gap, that in r²SCAN can be far narrower than a hybrid functional's, and we haven't tested it against measurement.", "With spin–orbit coupling a gap in r²SCAN is usually too narrow, so it needn't be nearer the real one than the gap without."], "structure": {"cell": {"a": 12.582, "b": 11.5, "c": 8.035, "beta": 92.24}, "sites": [["Cs", "4e", 0, 0.0633, 0.25], ["Cs", "8f", 0.1993, 0.4089, 0.4539], ["Np", "4c", 0.25, 0.25, 0], ["O", "4e", 0, 0.5193, 0.25], ["O", "8f", 0.0715, 0.1839, 0.5817], ["O", "8f", 0.0784, 0.3436, 0.9929], ["O", "8f", 0.186, 0.1238, 0.8817], ["O", "8f", 0.2215, 0.1797, 0.2037], ["H", "8f", 0.0139, 0.2424, 0.5647], ["H", "8f", 0.0303, 0.4275, 0.838], ["H", "8f", 0.0592, 0.385, 0.0921], ["H", "8f", 0.097, 0.186, 0.6975]], "relaxed_in": "r²SCAN", "starting_structure": "a calculated one from the Materials Project"}, "values": {"static_permittivity": 7.33, "electronic_permittivity": 2.73, "ionic_permittivity": 4.61, "refractive_index": 1.65, "principal_refractive_indices": [1.61, 1.658, 1.684], "birefringence": 0.073, "reflectance_below_the_gap": 0.06, "electronic_polarisability_Å3_per_formula_unit": 25.3, "static_permittivity_tensor": [[7.22, 0, 0.23], [0, 7.41, 0], [0.23, 0, 7.36]], "electronic_permittivity_tensor": [[2.61, 0, 0.06], [0, 2.75, 0], [0.06, 0, 2.82]], "born_charges_e": [{"site": "Cs1", "mean": 1.43, "tensor": [[1.52, 0, 0.01], [0, 1.47, 0], [-0.06, 0, 1.3]]}, {"site": "Cs2", "mean": 1.39, "tensor": [[1.23, -0.09, -0.04], [-0.08, 1.47, 0.04], [-0.03, 0.03, 1.47]]}, {"site": "Np", "mean": 4.43, "tensor": [[3.49, 0.62, -0.01], [0.68, 4.64, 0.02], [0.19, 0.17, 5.15]]}, {"site": "O1", "mean": -1.4, "tensor": [[-1.18, 0, -0.43], [0, -1.29, 0], [-0.31, 0, -1.73]]}, {"site": "O2", "mean": -1.23, "tensor": [[-1.45, 0.29, -0.31], [0.15, -1.1, 0.13], [-0.31, 0.26, -1.13]]}, {"site": "O3", "mean": -1.48, "tensor": [[-1.94, 0.28, -0.26], [0.31, -1.47, 0.11], [-0.25, 0.15, -1.01]]}, {"site": "O4", "mean": -1.59, "tensor": [[-1.18, -0.51, -0.49], [-0.56, -2.06, -0.79], [-0.57, -0.85, -1.52]]}, {"site": "O5", "mean": -1.53, "tensor": [[-0.88, -0.19, 0.39], [-0.21, -1.21, 0.83], [0.43, 0.84, -2.49]]}, {"site": "H1", "mean": 0.65, "tensor": [[0.95, -0.57, 0.28], [-0.4, 0.68, -0.22], [0.26, -0.24, 0.33]]}, {"site": "H2", "mean": 0.67, "tensor": [[0.48, -0.31, 0.45], [-0.24, 0.6, -0.54], [0.32, -0.45, 0.93]]}, {"site": "H3", "mean": 0.36, "tensor": [[0.3, -0.09, -0.12], [-0.06, 0.44, 0.13], [-0.08, 0.1, 0.34]]}, {"site": "H4", "mean": 0.52, "tensor": [[0.59, -0.06, 0.31], [0.06, 0.25, 0.01], [0.32, -0.19, 0.72]]}], "infrared_active_frequencies_cm-1": [40, 44, 45, 47, 56, 56, 65, 66, 71, 76, 81, 82, 101, 130, 130, 139, 149, 157, 168, 177, 184, 186, 205, 241, 254, 259, 274, 288, 302, 309, 311, 312, 325, 330, 357, 578, 597, 598, 637, 663, 690, 715, 726, 740, 748, 783, 792, 892, 900, 917, 951, 990, 1598, 1642, 1737, 2998, 3045, 3131, 3140, 3580, 3584, 3700, 3713], "permittivity_that_each_adds": [0.02, 0.14, 0.05, 0.22, 0.01, 0.21, 0.02, 0.28, 0.64, 0.62, 0.52, 0.04, 0.08, 0.09, 0.31, 0.04, 0.0, 0.14, 0.02, 0.0, 0.01, 0.0, 0.0, 0.02, 0.0, 0.09, 0.0, 0.03, 0.08, 0.15, 0.09, 0.02, 0.04, 0.0, 0.04, 0.01, 0.05, 0.01, 0.13, 0.05, 0.01, 0.05, 0.08, 0.06, 0.0, 0.0, 0.01, 0.01, 0.0, 0.0, 0.0, 0.02, 0.0, 0.0, 0.0, 0.01, 0.02, 0.02, 0.0, 0.0, 0.01, 0.0, 0.0], "other_optical_frequencies_cm-1": [40, 47, 48, 49, 56, 58, 63, 65, 74, 84, 98, 110, 111, 112, 119, 127, 148, 161, 181, 188, 190, 196, 200, 206, 262, 275, 276, 290, 325, 337, 350, 357, 504, 517, 567, 605, 612, 672, 695, 704, 742, 749, 750, 765, 913, 920, 943, 987, 1014, 1598, 1645, 1744, 3004, 3034, 3132, 3147, 3583, 3593, 3702, 3711], "highest_polar_longitudinal_frequency_cm-1": 3715}, "ground_state": {"method": "r²SCAN", "program": "dft", "energy_above_hull_meV_per_atom": 0, "magnetic_order": "none"}, "notes_on_the_results": {"notes": ["Of the 4.61 that the ions add to the mean permittivity, 0.64 comes from the vibration at 71 cm⁻¹ (kinetic energy 50% Cs, 38% Np and 12% O), 0.62 from that at 76 cm⁻¹ (50% Cs, 36% Np and 13% O) and 0.52 from that at 81 cm⁻¹ (46% Cs, 34% Np and 19% O). The lowest vibration that adds 0.1 or more is at 44 cm⁻¹ (88% Cs), and adds 0.14. The polar vibrations' mean frequency, weighted by what each adds and taken over inverse squares, is 81 cm⁻¹.", "The lowest optical vibration's kinetic energy is 45% Np, 39% Cs and 16% O, and the highest one's 94% H.", "The structure's symmetry forbids piezoelectricity."]}, "run_times": {"this_property": ["r²SCAN DFPT Γ-point phonons, permittivity and Born charges with their ground state (42 atoms, 30 k-points, 60-point k-mesh for the field's response in a reduced basis): 60 min on 16 vCPUs (AMD EPYC)."]}}